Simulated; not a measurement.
{"reaction": "[Pb(H₂O)₆]²⁺ + C₂H₆O₇P₂²⁻ ⇌ [Pb(C₂H₆O₇P₂)(H₂O)₃] + 3 H₂O", "what": "Binding of C₂H₆O₇P₂²⁻, to give Pb(II) with 1 × 1-hydroxyethane-1,1-diphosphonate, at a net charge of 0", "ligand": {"name": "1-hydroxyethane-1,1-diphosphonate", "as_a_neutral_molecule": "C₂H₈O₇P₂", "SMILES_without_its_movable_protons,_and_with_its_donors_numbered": "[O-:1]P([O-:2])(=[O:3])C(C)([O-:7])P([O-:4])([O-:5])=[O:6]"}, "about": "An equilibrium in water at 25 °C and infinite dilution, of the sort that decides what wet etches, cleans and polishes dissolve and keep in solution. A complex here has one central atom, and is given in its lowest form found, with whatever number of bound waters that has. Ions and ligands are crossed to fill series, so many of these species would really precipitate, polymerise or react further, or form too slowly to be seen, and none of that is considered.", "series": ["Binding of C₂H₆O₇P₂²⁻, to give M(II) with 1 × 1-hydroxyethane-1,1-diphosphonate, at a net charge of 0", "Binding of L, with a charge of −2, to give Pb(II) with 1 × L, at a net charge of 0", "Binding of C₂H₆O₇P₂²⁻, to give Pb(II) with n × 1-hydroxyethane-1,1-diphosphonate, at a net charge of +2 − 2n"], "method": {"solvent": "There are two models of the water, both inside a continuum. The fuller one gives each solute 12 explicit outer waters, beyond any that are bound to its centre. The other has no outer waters. The continuum has no hydrogen bonds, and hydrates small or highly charged ions too weakly, so without outer waters a reaction that neutralises charge is often too favourable by many powers of ten.", "structures": "The learned potential OrbMol-v2, with a cheap continuum and corrections from DFT, searched the number of bound waters, the donors, the protons' places, the shape and the conformation. The lowest forms were then relaxed in B3LYP-D4 by PySCF, in C-PCM water with SMD's radii, with def2-SVP on H to F, def2-TZVP on heavier atoms (less the main groups' f functions), and diffuse functions on N, chalcogens and halogens. They were ranked by their free energy in ωB97M-V, the main method, less 8 kJ/mol for each bound water, which is our estimate of its gain from outer waters. The lowest was given outer waters, as were any close second and any likely form with one or two more bound waters, which may last only among outer ones. The lowest of those was then taken, by that method and the potential's vibrations, or by DFT's own where those were in doubt. It's used in every method. The model with no outer waters uses the form from which that cluster was begun, which needn't be its own lowest. Except under its clusters, a species is described below as it is with no outer waters.", "outer_waters": "The learned potential searched about 250 arrangements of the outer waters on that form, and B3LYP-D4 relaxed the whole of the likeliest cluster in which the solute keeps its protons and ligands. Its vibrations are from one-sided differences of DFT's forces, less the potential's estimate of their anharmonic error. A solute X has the chemical potential of X(H₂O)₁₂, less that of (H₂O)₁₂ at a twelfth of the liquid's concentration. One minimum so stands for the liquid's many arrangements. Bound waters may come off as it relaxes, which leaves more than 12 outer ones, and those further ones are subtracted at water's own chemical potential. The solute's conformation isn't searched again among the waters, so it may keep an inner hydrogen bond that they would really open. A free ligand, or an ion with only water's ligands, usually has the mean of two or three independent searches. Any CCSD(T) value with outer waters is ωB97M-V's, plus what CCSD(T) changes in the reaction without them, in which each proton is for this counted as H₃O⁺ less H₂O. There is none if a species has another form among the waters.", "free_energies": "All methods share the terms for nuclear motion: a rigid rotor with B3LYP-D4's unscaled harmonic vibrations, from differences of its forces, with Grimme's free-rotor entropy for modes under about 100 cm⁻¹. Small imaginary wavenumbers, which waters' nearly free turns often give, count as real. The terms include the spin's multiplicity and the symmetry number, which for a complex and its clusters is that of its donors on the nearest ideal polyhedron, halved if it's chiral and its ligand isn't. A linear complex has the whole molecule's, if that is larger. Other forms, conformers and orbital degeneracy aren't counted. Solutes are at 1 mol/L, and water is the pure liquid.", "open_forms": "Where one of the free ligand's lowest forms was closed by a hydrogen bond from an acidic OH, its open conformers were searched too, and the lowest was also given outer waters, unless it lay far higher.", "energies": "Final energies are single points by PySCF, in the def2-TZVPD basis with density fitting, in SMD's continuum of water at 25 °C, with SMD18's radii for Br and I and at least 2 Å for each metal. Elements past Kr have def2's scalar-relativistic core potentials, and there is no other relativity, no spin–orbit coupling and no counterpoise correction. The second continuum is C-PCM, with 1.2 times the van der Waals radii (1.32 Å for H, and at least 2.4 Å for metals) and no surface tensions. The values in a vacuum are on the same structures. There most ions with two or more negative charges don't bind their last electrons, which only the basis holds in.", "water": "With outer waters, a water molecule's chemical potential is the step from (H₂O)₁₂ to (H₂O)₁₃, by the means of about 16 searches of each. Without them, it's that of one molecule in the continuum, at 55.34 mol/L.", "properties": "Charges, spins and Wiberg's bond orders are of ωB97M-V's orbitals in SMD, in intrinsic atomic orbitals that are built on the free atoms' Hartree–Fock orbitals. The frontier levels are that calculation's too, where the lowest empty one is often a diffuse state, and the dipole is about the centre of mass.", "tests": "Of 464 species that were searched again with twice the starts, 13 came out over 14 kJ/mol lower with outer waters, which is 2.5 powers of ten in a constant, and 13 as much higher. The largest fall was 25 kJ/mol. Of 925 searches of outer waters on ions that had several, 1 ended over 25 kJ/mol above their middle one, or the lower of two. Such a stray is left out, but wouldn't be noticed in a complex with a ligand, which nearly always has only one. In 189 reactions with no outer waters, ωB97M-V/def2-QZVPPD was 2.9 kJ/mol from the main method on average (4.2% of their free energies' mean size). In 189 reactions with no outer waters, ωB97M-V by Psi4 was 0.9 kJ/mol from the main method on average (1.3% of their free energies' mean size).", "runs": "The runs below include those on rival forms, whose warnings needn't apply to the forms that are used."}, "results": [{"model": "with 12 outer waters", "equation": "[Pb(H₂O)₆]²⁺ + C₂H₆O₇P₂²⁻ ⇌ [Pb(C₂H₆O₇P₂)(H₂O)₃] + 3 H₂O", "known_error": "Against 553 binding constants that were measured, or follow from measured constants, ωB97M-V's values with 12 outer waters were 2.5 powers of ten off on average (50% of their mean size), with a mean error of +1.8. The other methods' average misses were: PBE0-D3(BJ) 3.3, r²SCAN-D4 2.9, CCSD(T) 2.5 (on 131). Between like-charged cases that differ only in the ion or the ligand, the 2741 changes were off by 67% of their measured mean size, and 92% of the 1754 of a power of ten or more had the right sign. Within one oxidation state, the 2708 changes were off by 67% of their measured mean size, and 92% of the 1736 of a power of ten or more had the right sign. The check of ωB97M-V, whose marks were 2 powers of ten, 50% and 85%, was missed. For the 172 with a ligand that we class, like this one, as binding by two donors, the mean error was +2.3, with a standard deviation of 1.8. For the 77 with this case's charges, the mean error was +2.1, with a standard deviation of 2.1. For the 24 with this ion, the mean error was +0.6, with a standard deviation of 2.6. For the 5 with this ligand, the mean error was +2.5, with a standard deviation of 1.8.", "scatter": "Independent searches of one solute's outer waters scatter by about 6 kJ/mol, which here is a standard deviation of about 1.4 in the value.", "log₁₀ K of binding": {"ωB97M-V": 5.6, "PBE0-D3(BJ)": 8.1, "r²SCAN-D4": 6.3}, "agreement": "The 3 methods agree in sign, and span 2.5, or 45% of ωB97M-V's value. They share the structures and the model of the water, whose errors aren't in that spread."}, {"model": "with no outer waters", "equation": "[Pb(H₂O)₆]²⁺ + C₂H₆O₇P₂²⁻ ⇌ [Pb(C₂H₆O₇P₂)(H₂O)₃] + 3 H₂O", "known_error": "Against 553 binding constants that were measured, or follow from measured constants, ωB97M-V's values with no outer waters were 9.3 powers of ten off on average (185% of their mean size), with a mean error of +9.3. The other methods' average misses were: PBE0-D3(BJ) 10.0, r²SCAN-D4 10.1, LC-ωPBE-D3(BJ) 10.4, CCSD(T) 9.1 (on 188). Between like-charged cases that differ only in the ion or the ligand, the 2741 changes were off by 121% of their measured mean size, and 93% of the 1754 of a power of ten or more had the right sign. Within one oxidation state, the 2708 changes were off by 120% of their measured mean size, and 93% of the 1736 of a power of ten or more had the right sign. The check of ωB97M-V, whose marks were 2 powers of ten, 50% and 85%, was missed. For the 172 with a ligand that we class, like this one, as binding by two donors, the mean error was +9.8, with a standard deviation of 4.6. For the 77 with this case's charges, the mean error was +10.2, with a standard deviation of 3.4. For the 24 with this ion, the mean error was +7.2, with a standard deviation of 5.2. For the 5 with this ligand, the mean error was +17.5, with a standard deviation of 4.3.", "log₁₀ K of binding": {"ωB97M-V": 14.1, "PBE0-D3(BJ)": 15.8, "r²SCAN-D4": 14.5, "LC-ωPBE-D3(BJ)": 15.7}, "agreement": "The 4 methods agree in sign, and span 1.7, or 12% of ωB97M-V's value. They share the structures and the model of the water, whose errors aren't in that spread.", "in_another_continuum": {"ωB97M-V in C-PCM": 23.2}}], "free_energy's_parts_kJ_per_mol": {"ωB97M-V energy in a vacuum": -1619.5, "ωB97M-V SMD solvation": 1552.1, "B3LYP-D4 nuclear motion, with spin and symmetry": -13.1, "total with no outer waters": -80.5, "ωB97M-V change to the model with outer waters": 48.7, "total with 12 outer waters": -31.8}, "species": [{"species": "[Pb(H₂O)₆]²⁺", "spin": "singlet", "coordination_number": 6, "shape": "distorted pentagonal pyramidal", "bonds_to_the_centre": [{"donor": "H₂O", "B3LYP-D4_lengths_Å": [2.496, 2.624, 2.641, 2.651, 2.682, 2.748], "ωB97M-V_bond_orders": [0.26, 0.2, 0.2, 0.19, 0.18, 0.15]}], "ωB97M-V_charges_e": {"Pb": 1.35, "H₂O, on average": 0.11}, "most_positive_proton": {"on": "O", "ωB97M-V_charge_e": 0.43, "B3LYP-D4_bond_length_Å": 0.972}, "ωB97M-V_levels_eV": {"highest filled": -10.929, "lowest empty": 0.47}, "ωB97M-V_dipole_D": 7.43, "ωB97M-V_SMD_solvation_energy_kJ_per_mol": -942.1, "B3LYP-D4_zero_point_energy_kJ_per_mol": 370.8, "symmetry_number": 5, "searched": {"relaxations by the learned potential": 264, "constitutions ranked by DFT": 13, "forms that DFT began to relax": 8}, "other_forms": [{"form": "[Pb(H₂O)₅]²⁺", "spin": "singlet", "shape": "square pyramidal", "donors": {"H₂O": 5}, "free_energy_above_it_with_no_outer_waters_kJ_per_mol": {"ωB97M-V": -4.6, "PBE0-D3(BJ)": -6.3, "r²SCAN-D4": -2.1, "LC-ωPBE-D3(BJ)": -7.9}}, {"form": "[Pb(H₂O)₄]²⁺", "spin": "singlet", "shape": "seesaw", "donors": {"H₂O": 4}, "free_energy_above_it_with_no_outer_waters_kJ_per_mol": {"ωB97M-V": -4.3, "PBE0-D3(BJ)": -5.6, "r²SCAN-D4": 0.9, "LC-ωPBE-D3(BJ)": -10.1}}, {"form": "[Pb(H₂O)₃]²⁺", "spin": "singlet", "shape": "trigonal pyramidal", "donors": {"H₂O": 3}, "free_energy_above_it_with_no_outer_waters_kJ_per_mol": {"ωB97M-V": -1.7, "PBE0-D3(BJ)": -2.8, "r²SCAN-D4": 7.3, "LC-ωPBE-D3(BJ)": -9.8}}], "forms_compared_with_outer_waters": {"about": "Each is from its own search, and as DFT left it. Their free energies are by ωB97M-V and the learned potential's vibrations, and are unsure by about 10 kJ/mol. ", "forms": [{"form": "[Pb(H₂O)₆]²⁺", "spin": "singlet", "shape": "pentagonal pyramidal", "donors": {"H₂O": 6}, "free_energy_kJ_per_mol": 0}, {"form": "[Pb(H₂O)₅]²⁺", "spin": "singlet", "shape": "square pyramidal", "donors": {"H₂O": 5}, "free_energy_kJ_per_mol": 2}, {"form": "[Pb(H₂O)₇]²⁺", "spin": "singlet", "shape": "pentagonal bipyramidal", "donors": {"H₂O": 7}, "free_energy_kJ_per_mol": 9}]}, "its_clusters_with_outer_waters": [{"hydrogen_bonds_given_to_the_outer_waters": 11, "hydrogen_bonds_taken_from_them": 6, "ωB97M-V_charge_on_them_e": 0.38, "B3LYP-D4_bonds_to_the_centre_Å": {"H₂O": [2.484, 2.65, 2.679, 2.708, 2.711, 2.745]}, "ωB97M-V_chemical_potential_less_that_with_no_outer_waters_kJ_per_mol": 3.3}, {"its_form_in_this_cluster": {"form": "[Pb(H₂O)₅]²⁺", "spin": "singlet", "shape": "square pyramidal", "donors": {"H₂O": 5}}, "hydrogen_bonds_given_to_the_outer_waters": 10, "hydrogen_bonds_taken_from_them": 4, "ωB97M-V_charge_on_them_e": 0.47, "B3LYP-D4_bonds_to_the_centre_Å": {"H₂O": [2.477, 2.546, 2.612, 2.627, 2.678]}, "ωB97M-V_chemical_potential_less_that_with_no_outer_waters_kJ_per_mol": 5.2}]}, {"species": "C₂H₆O₇P₂²⁻", "spin": "singlet", "the_ligands'_movable_protons_are_on": {"phosphoryl O": 2, "alcohol O": 1}, "most_positive_proton": {"on": "O", "ωB97M-V_charge_e": 0.421, "B3LYP-D4_bond_length_Å": 0.972}, "ωB97M-V_most_negative_donor's_charge_e": -1.14, "ωB97M-V_levels_eV": {"highest filled": -9.209, "lowest empty": 0.97}, "ωB97M-V_dipole_D": 12.96, "ωB97M-V_SMD_solvation_energy_kJ_per_mol": -886.7, "B3LYP-D4_zero_point_energy_kJ_per_mol": 276.3, "symmetry_number": 1, "searched": {"relaxations by the learned potential": 528, "constitutions ranked by DFT": 3, "forms that DFT began to relax": 5}, "other_forms": [{"form": "C₂H₆O₇P₂²⁻", "spin": "singlet", "the_ligands'_movable_protons_are_on": {"phosphoryl O": 2, "alcohol O": 1}, "conformation": "closed by a hydrogen bond from an acidic OH to another of its oxygens", "free_energy_above_it_with_no_outer_waters_kJ_per_mol": {"ωB97M-V": -16.5, "PBE0-D3(BJ)": -21.4, "r²SCAN-D4": -20.1, "LC-ωPBE-D3(BJ)": -18.7}}], "forms_compared_with_outer_waters": {"about": "Each is from its own search, and as DFT left it. Their free energies are by ωB97M-V and the learned potential's vibrations, and are unsure by about 10 kJ/mol. ", "forms": [{"form": "C₂H₆O₇P₂²⁻", "spin": "singlet", "the_ligands'_movable_protons_are_on": {"phosphoryl O": 2, "alcohol O": 1}, "free_energy_kJ_per_mol": 0}, {"form": "C₂H₆O₇P₂²⁻", "spin": "singlet", "the_ligands'_movable_protons_are_on": {"phosphoryl O": 2, "alcohol O": 1}, "conformation": "closed by a hydrogen bond from an acidic OH to another of its oxygens", "free_energy_kJ_per_mol": 5}]}, "its_clusters_with_outer_waters": [{"hydrogen_bonds_given_to_the_outer_waters": 3, "hydrogen_bonds_taken_from_them": 12, "ωB97M-V_charge_on_them_e": -0.51, "ωB97M-V_chemical_potential_less_that_with_no_outer_waters_kJ_per_mol": -48.8}, {"hydrogen_bonds_given_to_the_outer_waters": 3, "hydrogen_bonds_taken_from_them": 10, "ωB97M-V_charge_on_them_e": -0.44, "ωB97M-V_chemical_potential_less_that_with_no_outer_waters_kJ_per_mol": -50.6}, {"hydrogen_bonds_given_to_the_outer_waters": 2, "hydrogen_bonds_taken_from_them": 11, "ωB97M-V_charge_on_them_e": -0.51, "ωB97M-V_chemical_potential_less_that_with_no_outer_waters_kJ_per_mol": -40.6}]}, {"species": "[Pb(C₂H₆O₇P₂)(H₂O)₃]", "spin": "singlet", "coordination_number": 5, "shape": "irregular, and nearest to square pyramidal", "opposite_each_other": ["H₂O and H₂O"], "bonds_to_the_centre": [{"donor": "phosphoryl O of C₂H₆O₇P₂", "B3LYP-D4_lengths_Å": [2.44, 2.497], "ωB97M-V_bond_orders": [0.3, 0.28]}, {"donor": "H₂O", "B3LYP-D4_lengths_Å": [2.617, 2.64, 2.726], "ωB97M-V_bond_orders": [0.22, 0.21, 0.16]}], "ωB97M-V_charges_e": {"Pb": 1.32, "C₂H₆O₇P₂": -1.44, "H₂O, on average": 0.04}, "the_ligands'_movable_protons_are_on": {"phosphoryl O": 2, "alcohol O": 1}, "most_positive_proton": {"on": "O", "ωB97M-V_charge_e": 0.433, "B3LYP-D4_bond_length_Å": 0.973}, "ωB97M-V_levels_eV": {"highest filled": -9.765, "lowest empty": 0.68}, "ωB97M-V_dipole_D": 9.75, "ωB97M-V_SMD_solvation_energy_kJ_per_mol": -184.3, "B3LYP-D4_zero_point_energy_kJ_per_mol": 471.4, "symmetry_number": 1, "searched": {"relaxations by the learned potential": 308, "constitutions ranked by DFT": 32, "forms that DFT began to relax": 9}, "other_forms": [{"form": "[Pb(C₂H₆O₇P₂)(H₂O)₂]", "spin": "singlet", "shape": "seesaw", "donors": {"phosphoryl O of C₂H₆O₇P₂": 2, "H₂O": 2}, "the_ligands'_movable_protons_are_on": {"phosphoryl O": 2, "alcohol O": 1}, "free_energy_above_it_with_no_outer_waters_kJ_per_mol": {"ωB97M-V": -7.2, "PBE0-D3(BJ)": -3.5, "r²SCAN-D4": -1.7, "LC-ωPBE-D3(BJ)": -10.6}}, {"form": "[Pb(C₂H₆O₇P₂)(H₂O)]", "spin": "singlet", "shape": "trigonal pyramidal", "donors": {"phosphoryl O of C₂H₆O₇P₂": 2, "H₂O": 1}, "the_ligands'_movable_protons_are_on": {"phosphoryl O": 2, "alcohol O": 1}, "free_energy_above_it_with_no_outer_waters_kJ_per_mol": {"ωB97M-V": -11.0, "PBE0-D3(BJ)": -10.3, "r²SCAN-D4": -3.2, "LC-ωPBE-D3(BJ)": -18.5}}], "B3LYP-D4_harmonic_wavenumbers_cm⁻¹": "19 37 51 61 67 97 100 109 122 137 148 165 170 192 199 215 228 235 240 245 267 290 304 308 315 340 342 345 359 386 400 439 455 461 466 481 498 517 536 575 622 788 832 840 877 894 924 978 980 1025 1052 1081 1115 1132 1155 1163 1334 1386 1432 1448 1574 1590 1593 3044 3129 3151 3236 3298 3651 3665 3734 3750 3804 3805 3809", "B3LYP-D4_atoms_Å": "Pb 0.000 0.000 0.000; O -1.070 -0.935 -2.053; P -2.459 -1.531 -2.055; O -3.539 -0.805 -1.296; O -2.844 -1.668 -3.609; C -2.413 -3.253 -1.349; C -2.261 -4.336 -2.414; O -3.642 -3.476 -0.638; P -1.035 -3.368 -0.110; O -1.029 -2.091 0.723; O -1.482 -4.596 0.827; O 0.267 -3.759 -0.741; H -3.135 -4.325 -3.082; H -1.356 -4.174 -3.013; H -2.194 -5.327 -1.941; O 0.680 -0.857 2.497; O 1.908 -1.651 -0.692; O -2.459 0.653 0.706; H 2.215 -1.438 -1.587; H 0.172 -1.663 2.278; H -2.972 0.177 0.000; H -4.004 -2.604 -0.394; H -2.378 -4.501 1.196; H 1.399 -2.503 -0.778; H 1.608 -1.140 2.513; H -3.764 -1.936 -3.775; H -2.606 1.597 0.539", "forms_compared_with_outer_waters": {"about": "Each is from its own search, and as DFT left it. Their free energies are by ωB97M-V and the learned potential's vibrations, and are unsure by about 10 kJ/mol. ", "forms": [{"form": "[Pb(C₂H₆O₇P₂)(H₂O)₃]", "spin": "singlet", "shape": "square pyramidal", "donors": {"phosphoryl O of C₂H₆O₇P₂": 2, "H₂O": 3}, "the_ligands'_movable_protons_are_on": {"phosphoryl O": 2, "alcohol O": 1}, "free_energy_kJ_per_mol": 0}, {"form": "[Pb(C₂H₆O₇P₂)(H₂O)₂]", "spin": "singlet", "shape": "seesaw", "donors": {"phosphoryl O of C₂H₆O₇P₂": 2, "H₂O": 2}, "the_ligands'_movable_protons_are_on": {"phosphoryl O": 2, "alcohol O": 1}, "free_energy_kJ_per_mol": 6}, {"form": "[Pb(C₂H₆O₇P₂)(H₂O)₄]", "spin": "singlet", "shape": "octahedral", "donors": {"phosphoryl O of C₂H₆O₇P₂": 2, "H₂O": 4}, "the_ligands'_movable_protons_are_on": {"phosphoryl O": 2, "alcohol O": 1}, "free_energy_kJ_per_mol": 10}]}, "its_clusters_with_outer_waters": [{"hydrogen_bonds_given_to_the_outer_waters": 5, "hydrogen_bonds_taken_from_them": 7, "ωB97M-V_charge_on_them_e": 0.0, "B3LYP-D4_bonds_to_the_centre_Å": {"phosphoryl O of C₂H₆O₇P₂": [2.4, 2.557], "H₂O": [2.601, 2.642, 2.68]}, "ωB97M-V_chemical_potential_less_that_with_no_outer_waters_kJ_per_mol": -20.8}], "the_first_cluster's_B3LYP-D4_atoms_Å": "Pb 0.000 0.000 0.000; O -1.098 -1.213 -1.965; P -2.396 -1.995 -1.871; O -3.507 -1.273 -1.126; O -2.876 -2.436 -3.314; C -2.136 -3.591 -0.948; C -2.122 -4.828 -1.844; O -3.204 -3.730 0.003; P -0.565 -3.487 0.024; O -0.594 -2.177 0.817; O -0.632 -4.702 1.036; O 0.637 -3.683 -0.860; H -3.080 -4.919 -2.374; H -1.314 -4.773 -2.583; H -1.974 -5.727 -1.228; O 0.688 0.153 2.546; O 2.114 -1.428 -0.505; O -2.554 0.423 0.694; H 2.541 -1.054 -1.318; H 0.092 -0.464 3.024; H -2.994 -0.183 0.035; H -3.627 -2.857 0.105; H -1.212 -4.597 1.862; H 1.716 -2.302 -0.741; H 1.559 -0.317 2.502; H -3.228 -1.675 -3.903; H -2.789 1.323 0.418; O -1.989 -4.450 3.253; H -2.948 -4.477 3.112; H -1.783 -3.505 3.469; O -3.821 -0.500 -4.735; H -4.127 0.106 -4.009; H -3.116 -0.019 -5.195; O -1.181 -1.840 3.416; H -1.005 -1.991 2.453; H -1.993 -1.278 3.431; O 0.750 -0.958 -3.953; H 0.065 -0.978 -3.245; H 1.566 -0.616 -3.527; O -3.417 -0.241 3.216; H -3.161 0.074 2.315; H -3.394 0.550 3.775; O 5.016 -1.940 -3.839; H 5.799 -2.042 -3.278; H 4.580 -2.833 -3.841; O 2.997 -1.246 2.079; H 3.838 -0.767 2.133; H 2.808 -1.336 1.114; O 3.710 -4.324 -3.816; H 3.793 -4.819 -4.644; H 2.743 -4.104 -3.739; O 1.102 -3.644 -3.555; H 0.870 -3.705 -2.598; H 1.043 -2.675 -3.754; O -4.633 0.816 -2.499; H -4.239 0.106 -1.934; H -4.125 1.615 -2.289; O 3.170 -0.314 -2.734; H 3.892 -0.867 -3.139; H 3.530 0.581 -2.645; O -1.202 -3.931 -5.154; H -1.827 -3.458 -4.572; H -0.377 -3.946 -4.621"}], "run_times": ["a search by a learned potential (OrbMol-v2, with a cheap continuum), with single points by B3LYP-D4 in C-PCM water in PySCF, 2 runs (3 to 25 atoms): 18 to 259 s each on 8 vCPUs (AMD EPYC).", "relaxation of the likeliest forms by B3LYP-D4 in C-PCM water, in PySCF, 5 runs (13 to 22 atoms): 160 to 335 s each on 8 vCPUs (AMD EPYC).", "a search by a learned potential (OrbMol-v2, with a cheap continuum), with single points and forces by B3LYP-D4 in C-PCM water in PySCF (22 atoms): 365 s on 8 vCPUs (AMD EPYC).", "relaxation of the likeliest forms by B3LYP-D4 in C-PCM water, in PySCF (3 atoms): 17 s on 4 vCPUs (AMD EPYC).", "vibrations by B3LYP-D4 in C-PCM water, in PySCF, 4 runs (3 to 13 atoms): 5 to 364 s each on 4 vCPUs (AMD EPYC, Intel Xeon).", "def2-TZVPD single points in PySCF, in four functionals in SMD water, and in ωB97M-V also in C-PCM and a vacuum, 14 runs (3 to 22 atoms): 11 to 913 s each on 4 vCPUs (AMD EPYC, Intel Xeon).", "vibrations by B3LYP-D4 in C-PCM water, in PySCF, 7 runs (16 to 27 atoms): 172 to 1,805 s each on 16 vCPUs (AMD EPYC, Intel Xeon).", "a search for forms with more bound waters by a learned potential (OrbMol-v2, with a cheap continuum), with single points by B3LYP-D4 in C-PCM water in PySCF, 2 runs (22 to 33 atoms): 85 to 218 s each on 8 vCPUs (AMD EPYC).", "a search of outer waters by a learned potential (OrbMol-v2, with a cheap continuum), 15 runs (52 to 66 atoms): 512 to 1,661 s each on 32 vCPUs (AMD EPYC, Intel Xeon).", "relaxation with outer waters by B3LYP-D4 in C-PCM water, in PySCF, 12 runs (52 to 58 atoms): 666 to 1,515 s each on 16 vCPUs (AMD EPYC, Intel Xeon).", "def2-TZVPD single points in PySCF, in three functionals in SMD water, 4 runs (52 to 55 atoms): 645 to 994 s each on 16 vCPUs (AMD EPYC, Intel Xeon).", "def2-TZVPD single points in PySCF, in three functionals in SMD water, 10 runs (53 to 63 atoms): 619 to 1,291 s each on 32 vCPUs (AMD EPYC, Intel Xeon).", "vibrations with outer waters by B3LYP-D4 in C-PCM water, in PySCF, 14 runs (53 to 63 atoms): 1,753 to 3,611 s each on 32 vCPUs (AMD EPYC, Intel Xeon).", "a search by a learned potential (OrbMol-v2, with a cheap continuum), with single points by B3LYP-D4 in C-PCM water in PySCF (17 atoms): 123 s on 16 vCPUs (AMD EPYC).", "a search by a learned potential (OrbMol-v2, with a cheap continuum), with single points and forces by B3LYP-D4 in C-PCM water in PySCF, 2 runs (17 to 36 atoms): 117 to 1,101 s each on 16 vCPUs (Intel Xeon).", "relaxation of the likeliest forms by B3LYP-D4 in C-PCM water, in PySCF (36 atoms): 2,077 s on 16 vCPUs (AMD EPYC).", "def2-TZVPD single points in PySCF, in four functionals in SMD water, and in ωB97M-V also in C-PCM and a vacuum, 3 runs (24 to 33 atoms): 628 to 1,747 s each on 8 vCPUs (AMD EPYC, Intel Xeon).", "relaxation with outer waters by B3LYP-D4 in C-PCM water, in PySCF, 3 runs (60 to 66 atoms): 1,372 to 3,201 s each on 32 vCPUs (AMD EPYC).", "def2-TZVPD single points in PySCF, in three functionals in SMD water (66 atoms): 1,097 s on 60 vCPUs (Intel Xeon)."]}